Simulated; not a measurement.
{"formula": "KNi3AlSi3O10(OH)2", "space_group": "P1", "property": "orbital make-up of the electronic states", "method": {"name": "r²SCAN+U (U = 2.4 eV on Ni), with Löwdin's projections of the states", "program": "our DFT code", "known_error": "In our tests on eleven compounds of Cr to Ni, VASP's U, which acts on other orbitals than our DFT code's, gave the d states 1 to 9 points more of the valence edge, in one made the lowest empty state another band's, and moved the d states' centre up by up to 0.4 eV and the anion's p down by up to 0.6 in the five where those were compared, while another choice of orbitals often changes a share by 10 to 60% of itself."}, "notes": ["Our DFT code projects the states on free atoms' orbitals, made orthogonal by Löwdin's method, and our own script averages over energy, so counts and shares are approximate.", "A shell's centre is the mean energy of the middle 80% of its filled states, over all its element's atoms, and its marks are the means around their 10% and 90% points. Its count includes its share of the bonds, so a formally empty shell has one too.", "What a shell has below the lowest energy that is counted, as in the 2s bands of N, O and F, is left out, so its count can be short.", "Energies are from the valence-band top, and states are counted down to −12 eV, or −17 for K 3p. A shell may have gaps between its marks, so its centre is a mean and needn't be a level. Weight in a distant band can pull a mark far out, and the centre too.", "The U lowers the filled states of the shell that it acts on and raises the empty ones, so these figures depend on its size.", "The shares of the highest filled and the lowest empty state are means over any states that are degenerate with them. Those within 0.3 eV can differ, since a flatter band nearby can outweigh that state.", "The remaining notes are on the crystal's structure and ground state.", "In our tests on oxides of divalent Mn or Ni, the gap in r²SCAN with a U was mostly too narrow, by up to 1.8 eV.", "r²SCAN+U can choose the wrong magnetic order, or give one to a crystal that really has none."], "caution": "Some of these results are doubtful; see the notes after them.", "values": {"filled_shells": {"K 3p": {"electrons_per_atom": 6.0, "centre_eV": -12.66, "lower_mark_eV": -12.7, "upper_mark_eV": -12.6}, "Ni 3d": {"electrons_per_atom": 8.2, "centre_eV": -2.45, "lower_mark_eV": -5.3, "upper_mark_eV": -0.9}, "Al 3p": {"electrons_per_atom": 0.7, "centre_eV": -4.3, "lower_mark_eV": -6.2, "upper_mark_eV": -2.2}, "H 1s": {"electrons_per_atom": 0.3, "centre_eV": -6.88, "lower_mark_eV": -7.9, "upper_mark_eV": -3.3}, "Si 3p": {"electrons_per_atom": 0.9, "centre_eV": -6.03, "lower_mark_eV": -8.5, "upper_mark_eV": -3.5}, "O 2p": {"electrons_per_atom": 5.2, "centre_eV": -4.05, "lower_mark_eV": -7.4, "upper_mark_eV": -1.4}}, "shares_within_0.3_eV_of_the_valence_band_top_percent": {"O 2p": 68, "Ni 3d": 29, "the rest": 2}, "shares_within_0.3_eV_of_the_conduction_band_bottom_percent": {"H 1s": 12, "O 2p": 5, "Ni 3d": 3, "Si 3p": 1, "the rest": 79}, "shares_of_the_highest_filled_state_percent": {"O 2p": 68, "Ni 3d": 30, "the rest": 1}, "shares_of_the_lowest_empty_state_percent": {"H 1s": 11, "O 2p": 3, "the rest": 86}, "other_spins_edge_below_the_valence_band_top_eV": 0.8, "other_spins_edge_above_the_conduction_band_bottom_eV": 0.06, "top_and_bottom_have_opposite_spins": false}, "structure": {"cell": {"a": 5.287, "b": 5.288, "c": 10.414, "alpha": 80.18, "beta": 85.44, "gamma": 60.01}, "sites": [["K", "1a", 0.0064, -0.0077, 0.0076], ["Ni", "1a", 0.0013, 0.4936, 0.5286], ["Ni", "1a", 0.3357, 0.8193, 0.5285], ["Ni", "1a", 0.663, 0.1576, 0.5289], ["Al", "1a", 0.3375, 0.3983, 0.7942], ["H", "1a", 0.9878, 0.8944, 0.3297], ["H", "1a", 1.0034, 0.0952, 0.7155], ["Si", "1a", 0.3304, 0.2477, 0.2595], ["Si", "1a", 0.6704, 0.7305, 0.7978], ["Si", "1a", 0.664, 0.5821, 0.2594], ["O", "1a", 0.0017, 0.1257, 0.6219], ["O", "1a", -0.0036, 0.4376, 0.1997], ["O", "1a", 0.3325, 0.1927, 0.415], ["O", "1a", 0.3357, 0.4564, 0.6245], ["O", "1a", 0.4311, 0.6322, 0.8529], ["O", "1a", 0.4942, 0.9357, 0.1993], ["O", "1a", 0.498, 0.4334, 0.2006], ["O", "1a", 0.5921, 0.0312, 0.8527], ["O", "1a", 0.6674, 0.7861, 0.6368], ["O", "1a", 0.6672, 0.5301, 0.4148], ["O", "1a", 0.9911, 0.4711, 0.8523], ["O", "1a", 0.995, 0.8627, 0.4231]], "relaxed_in": "r²SCAN+U (U = 2.4 eV on Ni)", "starting_structure": "a calculated one from the Materials Project"}, "ground_state": {"method": "r²SCAN+U", "program": "our DFT code", "energy_above_hull_meV_per_atom": 0, "magnetic_order": "ferromagnetic", "kind_of_order_is_decided_in_this_method": false}, "notes_on_the_results": {"notes": ["The highest energy at which K 3p holds most of the states is −12.61 eV, and the next band begins 1.25 eV above that.", "The rest of the states lies in shells that aren't named, such as most elements' outer s, or in no orbital, as between the atoms. At the conduction-band bottom it is so large that the named shells are a poor description. Most metals' empty p shells aren't projected on, so their neighbours' counts and shares take in part of that weight.", "The remaining notes are on the crystal's structure and ground state.", "The magnetic order is undecided, since the lowest states are too close to rank with confidence."]}, "run_times": {"this_property": ["Our DFT code, r²SCAN+U single point with density of states (22 atoms, 108 k-points, 864-point k-mesh for the density of states, spin-polarised): 7.6 min on 16 vCPUs (Intel Xeon)."]}}